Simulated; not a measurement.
{"subject": "Diffusion of one Co adatom on one layer of pseudomorphic Rh on Ir(111)", "series": ["Adatoms on one layer of pseudomorphic Rh on Ir(111), in which the adatom changes", "Co adatoms on Ir(111), with a pseudomorphic cap beneath them, in which the cap changes"], "substrate": "The cell has Ir₄₈Rh₁₆ and one adatom, in 10.84 × 10.84 Å at 60°, and is 22.1 Å high. It was cut from the fcc crystal (a = 3.834 Å in r²SCAN+rVV10), with close-packed rows along x, and its lowest 32 atoms are held. The added element's arrangement is a chosen model, begun on the sites that continue the metal's own stacking, and wasn't compared with others, such as mixed, clustered or misfitted ones. The clean slab was relaxed in each semilocal method, also from one random shake, which found nothing lower by over 0.02 eV. No other reconstruction was tried, whatever the real face does.", "method": {"r²SCAN+rVV10": "Plane-wave PAW in the DFT code, with a cutoff of 570 eV (the middle of a smooth one), 3 × 3 k-points centred on Γ, Gaussian smearing of 0.15 eV extrapolated to zero, and a dipole correction. Spin is collinear, with a free moment. Each site and saddle is converged to 0.03 eV/Å on DFT's own forces, and each saddle's DFT curvature along its path is negative or nearly zero, unless a doubt says otherwise. Forces had an SCF tolerance of 1e-6 eV an atom, which is looser than the default. Each energy had the default, and the program's search for lower electronic states.", "PBEsol": "Converged in the same way at its own lattice constant (-0.1%), with a cutoff of 420 eV. Its points began at r²SCAN+rVV10's, and it had no search of its own for other sites or paths.", "RPBE": "Converged in the same way at its own lattice constant (+1.4%), with a cutoff of 420 eV. Its points began at r²SCAN+rVV10's, and it had no search of its own for other sites or paths.", "search": "The learned potential PET-OMat-S v1.0.0, corrected to this case's 11 r²SCAN+rVV10 points, proposed the structures. From 6 unlike places it found 2 sites and traced 2 paths between sites, and 4 exchanges with one surface atom, of which DFT followed the lowest if it came within about 0.6 eV of the hops. Every energy here is DFT's, but which sites a saddle joins, and the stability of each point in other directions, rest on that corrected potential. An exchange that DFT didn't follow can still end far below the adatom's lowest site.", "left_out": "The energies have no zero-point or thermal part, and no spin–orbit coupling. The cell is neutral, and the surface has no defects but those named."}, "known_errors": ["No measurement on a strained, capped, alloyed or partly covered metal was compared. Against 87 measured barriers on flat faces, mostly of metals, r²SCAN+rVV10's median error is 26% (0.08 eV), more often too high than too low, which misses our mark of 20%. Between cases that share an adatom or a substrate and differ by over 0.1 eV, it has the right order in 169 of 186 pairs, with a mean error of 47% of the mean difference. The measurements have errors too, and those of different laboratories sometimes differ severalfold. On the 67 that all three have, the median errors are 25% in r²SCAN+rVV10, 26% in PBEsol and 19% in RPBE.", "Against 26 measured adsorption energies of metal atoms, nearly all on metals, r²SCAN+rVV10's median error is 26% (0.53 eV; always guessing the measured median gives 15%), and it binds too strongly in 21. That misses our mark of 10%.", "A harder search from other starts, begun on another potential, was made for 24 random cases of this sort. It changed none of 31 barriers by over 0.03 eV, and 2 more had a value in only one of the searches. Rearranged structures are only met by chance, and it met one over 0.1 eV below the usual search's lowest in 1 of those cases. In one its lowest site was 1.6 eV (20%) higher.", "In 15 random cases on flat metals, two more layers with a finer k-mesh and more vacuum changed barriers by a mean of 0.01 eV (2% of their mean size) and at most 0.03 eV, and adsorption energies by a mean of 0.04 eV (1% or less of their mean size) and at most 0.14 eV. In 1 case the larger cell gave no barrier. In one more the two cells' lowest sites were unlike structures, 2.8 eV apart.", "In 11 random cases on flat metals, a wider cell changed barriers by a mean of 0.01 eV (3% of their mean size) and at most 0.07 eV, and adsorption energies by a mean of 0.04 eV (1% of their mean size) and at most 0.11 eV. In one more the two cells' lowest sites were unlike structures, 1.1 eV apart."], "meanings": "An adsorption energy is from the clean slab and the free atom, and is negative where the atom binds. A barrier for hopping is the highest saddle on the lowest route that was found from the adatom's lowest site to a copy of it, less that site's energy. A structure counts as rearranged, and not as a site, if an atom of the slab has left its place, or if the adatom lies over 2 Å below where it would touch the slab from above (by covalent radii).", "energies_eV": {"barrier for hopping, in the easiest direction": {"r²SCAN+rVV10": 0.152, "PBEsol": 0.232, "RPBE": 0.181}, "adsorption energy": {"r²SCAN+rVV10": -3.849, "PBEsol": -4.365, "RPBE": -3.183}}, "agreement_between_methods": ["The barrier for hopping spans 0.080 eV among these 3 methods, or 42% of their mean size.", "The adsorption energy spans 1.182 eV among these 3 methods, or 31% of their mean size.", "They agree on the sign of each energy that more than one of them gives."], "rates_per_second": {"about": "At 25, 100, 250 and 400 °C, for crossing one copy of that saddle from the site that its barrier counts from, by transition-state theory with no tunnelling or recrossing. Every method takes r²SCAN+rVV10's prefactors, which treat the adatom alone, on a held slab, as a quantum harmonic oscillator. The prefactors haven't been checked against measurements, and an error of 0.1 eV in a barrier changes a rate 49-fold at 25 °C and 5.6-fold at 400 °C.", "hopping, in the easiest direction": {"prefactor": "1.9e12, 1.9e12, 1.9e12, 1.9e12 (from vibrations of 2.8, 2.8 and 5.9 THz at the site, and 3.9 and 6.1 THz across the saddle)", "note": "The barrier is under 3 kT from 400 °C in r²SCAN+rVV10. The motion is then no longer by separate hops, and the rate is only a scale.", "r²SCAN+rVV10": "5.1e9, 1.7e10, 6.4e10, 1.4e11", "PBEsol": "2.2e8, 1.4e9, 1.1e10, 3.4e10", "RPBE": "1.6e9, 6.7e9, 3.4e10, 8.3e10", "fastest_over_slowest": "23, 12, 5.9, 4"}}, "routes_in_r²SCAN+rVV10": {"barrier for hopping, in the easiest direction": "Routes of this height span the whole plane. On the corrected potential one of them has 2 moves, of 1.6 and 1.6 Å, and advances by (1.4, -2.4) Å."}, "sites_and_saddles_in_r²SCAN+rVV10": {"lowest site": {"place": "an hcp hollow (above an atom of the second layer)", "nearest_neighbours_A": "3 Rh at 2.42", "height_over_the_clean_slab's_outermost_atom_A": 1.82, "most_displaced_atom_of_the_slab": "Rh, by 0.06 Å", "adatom's_Bader_charge_e": 0.37, "adatom's_Hirshfeld_moment_muB": 2.34, "cell's_moment_muB": 3.92, "change_in_the_work_function_eV": -0.47, "atoms_around_the_adatom_A": "Co 0.00 0.00 0.00; Rh -1.40 0.81 -1.79; Rh 0.00 -1.62 -1.79; Rh 1.41 0.81 -1.79; Rh -2.72 -1.57 -1.81; Rh 0.00 3.14 -1.81; Rh 2.72 -1.57 -1.81; Ir 0.00 0.00 -3.97"}, "saddle of the hop": {"energy_over_the_lowest_site_eV": 0.152, "place": "a bridge", "nearest_neighbours_A": "2 Rh at 2.36", "height_over_the_clean_slab's_outermost_atom_A": 1.88, "most_displaced_atom_of_the_slab": "Rh, by 0.07 Å", "adatom's_Bader_charge_e": 0.37, "adatom's_Hirshfeld_moment_muB": 2.36, "cell's_moment_muB": 3.62, "change_in_the_work_function_eV": -0.49, "adatom's_rough_share_of_the_motion_along_the_path": 0.98, "atoms_around_the_adatom_A": "Co 0.00 0.00 0.00; Rh 0.70 -1.24 -1.88; Rh -0.72 1.23 -1.88; Rh -2.01 -1.16 -1.85; Rh 2.02 1.17 -1.85; Rh -0.68 -3.53 -1.88; Rh -3.40 1.18 -1.88; Rh 3.40 -1.18 -1.88; Rh 0.68 3.54 -1.88; Ir 0.68 0.40 -4.04"}, "other site 1": {"energy_over_the_lowest_site_eV": 0.036, "place": "an fcc hollow (above no atom of the second layer)", "nearest_neighbours_A": "3 Rh at 2.44", "height_over_the_clean_slab's_outermost_atom_A": 1.87, "most_displaced_atom_of_the_slab": "Rh, by 0.04 Å", "adatom's_Bader_charge_e": 0.37, "adatom's_Hirshfeld_moment_muB": 2.3, "cell's_moment_muB": 3.85, "change_in_the_work_function_eV": -0.5, "atoms_around_the_adatom_A": "Co 0.00 0.00 0.00; Rh 0.00 1.60 -1.84; Rh -1.38 -0.80 -1.84; Rh 1.38 -0.80 -1.84; Rh 2.71 1.57 -1.85; Rh -2.71 1.57 -1.85; Rh 0.00 -3.13 -1.85"}}, "clean_surface": {"work_function_eV": {"r²SCAN+rVV10": 5.22, "PBEsol": 5.27, "RPBE": 4.94}, "top_layer's_d_band_centre_from_the_Fermi_level_eV": {"r²SCAN+rVV10": {"Rh": -1.93}}}, "free_atom": {"moment_muB": {"r²SCAN+rVV10": 3.0, "PBEsol": 3.0, "RPBE": 3.0}}, "run_times": ["r²SCAN+rVV10 relaxation of a bulk metal in the DFT code (1 atoms): 12 s on 8 vCPUs (AMD EPYC).", "r²SCAN+rVV10 relaxation of a clean slab (64 atoms): 1,417 s on 16 vCPUs (AMD EPYC).", "search for sites and paths on the learned potential PET-OMat-S v1.0.0 (65 atoms): 105 s on 8 vCPUs (Intel Xeon).", "r²SCAN+rVV10 single points that steer the search in the DFT code, 3 runs (65 atoms): 18 to 30 s each on one H100.", "search for sites and paths on the learned potential PET-OMat-S v1.0.0, corrected to the DFT points so far, 3 runs (65 atoms): 79 to 155 s each on 8 vCPUs (AMD EPYC).", "r²SCAN+rVV10 points that settle a minimum, and its search for lower states, in the DFT code, 2 runs (65 atoms): 96 to 98 s each on one H100.", "r²SCAN+rVV10 points that settle a saddle, and its search for lower states, in the DFT code (65 atoms): 131 s on one H100.", "r²SCAN+rVV10 single point of a clean slab, with the search for lower states, in the DFT code (64 atoms): 2,168 s on 16 vCPUs (AMD EPYC).", "r²SCAN+rVV10 states of a free atom in the DFT code (1 atoms): 275 s on 8 vCPUs (AMD EPYC).", "r²SCAN+rVV10 single points for the adatom's vibrations in the DFT code, 2 runs (65 atoms): 55 to 74 s each on one H100.", "PBEsol relaxation of a bulk metal in the DFT code (1 atoms): 8 s on 8 vCPUs (AMD EPYC).", "PBEsol relaxation of a clean slab, 2 runs (64 atoms): 15 to 188 s each on 16 vCPUs (AMD EPYC).", "PBEsol single point of a clean slab, with the search for lower states, in the DFT code (64 atoms): 197 s on 16 vCPUs (AMD EPYC).", "PBEsol states of a free atom in the DFT code (1 atoms): 26 s on 8 vCPUs (AMD EPYC).", "PBEsol points that settle a minimum, and its search for lower states, in the DFT code, 2 runs (65 atoms): 27 to 49 s each on one H100.", "PBEsol points that settle a saddle, and its search for lower states, in the DFT code (65 atoms): 38 s on one H100.", "RPBE relaxation of a bulk metal in the DFT code (1 atoms): 9 s on 8 vCPUs (AMD EPYC).", "RPBE relaxation of a clean slab, 2 runs (64 atoms): 16 to 224 s each on 16 vCPUs (AMD EPYC).", "RPBE single point of a clean slab, with the search for lower states, in the DFT code (64 atoms): 403 s on 16 vCPUs (Intel Xeon).", "RPBE states of a free atom in the DFT code (1 atoms): 30 s on 8 vCPUs (AMD EPYC).", "RPBE points that settle a minimum, and its search for lower states, in the DFT code, 2 runs (65 atoms): 27 to 38 s each on one H100.", "RPBE points that settle a saddle, and its search for lower states, in the DFT code (65 atoms): 48 s on one H100."]}